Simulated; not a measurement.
{"material": "amorphous In₈₇Ge₁₃ oxide", "nominal_atomic_percent": {"Ge": 5.07, "In": 33.92, "O": 61.01}, "how_its_cells_were_made": "The learned potential PET-MAD-S 1.6 cooled 6 melts of about 100 atoms (starting temperature 3000 to 3500 K) at 67 to 230 K/ps, with its pressure corrected to DFT's, to 45% of their starting temperature, and then to 300 K in a few ps. VASP, in r²SCAN+rVV10 without spin, then relaxed each glass's atoms and volume at 0 K. Springs kept the hot anions from pairing. So fast a quench leaves more disorder than a real glass has, and the composition may really crystallise or unmix.", "cell": "Number 3 of 6. One cell's values scatter about the glass's.", "atoms_in_the_cell": {"Ge": 5, "In": 34, "O": 61}, "structure": {"method": "A learned potential's quench, last relaxed in r²SCAN+rVV10 by our DFT code.", "cubic_cell_side_angstrom": 10.984, "positions_angstrom": {"Ge": [[10.96, 4.14, 2.18], [3.87, 4.83, 5.33], [5.2, 2.75, 7.22], [5.05, 8.87, 7.62], [2.13, 2.48, 8.8]], "In": [[3.19, 8.07, 5.28], [10.37, 0.78, 8.73], [1.88, 5.05, 0.01], [8.15, 3.75, 6.29], [3.43, 10.26, 2.72], [8.66, 9.05, 3.15], [6.44, 7.08, 5.52], [9.67, 6.48, 0.22], [3.04, 0.55, 6.12], [7.06, 4.92, 9.18], [0.69, 1.31, 0.6], [0.57, 7.43, 2.92], [6.43, 8.4, 10.89], [10.68, 7.18, 5.79], [6.01, 0.25, 1.44], [2.72, 2.77, 2.75], [9.57, 10.29, 6.13], [8.92, 1.3, 3.52], [0.79, 8.69, 8.85], [5.23, 5.41, 1.21], [0.65, 10.79, 3.72], [10.22, 4.31, 8.66], [9.3, 9.88, 0.24], [7.24, 0.46, 8.9], [8.34, 7.78, 8.44], [3.84, 10.75, 9.69], [8.19, 5.68, 3.33], [3.21, 8.19, 0.32], [6.0, 2.86, 3.38], [8.5, 2.74, 0.64], [4.47, 2.69, 10.8], [2.52, 6.01, 7.97], [0.81, 2.9, 5.55], [6.15, 10.78, 5.36]], "O": [[2.24, 9.47, 10.02], [2.72, 6.65, 10.02], [5.56, 4.39, 10.37], [0.76, 5.76, 1.69], [7.64, 6.69, 10.37], [10.21, 3.64, 6.68], [6.68, 4.55, 2.32], [8.77, 0.77, 7.45], [7.42, 9.63, 1.37], [10.01, 8.15, 9.83], [2.29, 1.76, 4.62], [2.62, 1.54, 10.3], [0.04, 10.76, 10.46], [4.18, 3.77, 3.97], [0.18, 10.19, 7.53], [2.36, 4.19, 9.05], [9.83, 8.02, 1.65], [10.55, 9.07, 4.41], [1.53, 7.08, 4.74], [9.01, 8.25, 6.54], [5.16, 8.89, 5.64], [6.84, 2.9, 7.86], [4.61, 2.01, 1.86], [0.9, 3.81, 3.64], [9.88, 10.73, 2.32], [2.34, 4.67, 6.18], [3.6, 7.66, 7.3], [6.33, 10.29, 7.4], [9.32, 4.81, 1.68], [2.52, 10.02, 4.66], [1.88, 0.7, 2.22], [7.36, 1.74, 2.06], [6.35, 7.47, 7.59], [0.04, 5.47, 10.06], [7.78, 9.49, 9.64], [8.51, 5.48, 7.81], [10.51, 1.08, 4.96], [7.29, 5.21, 5.15], [4.99, 1.58, 5.92], [4.09, 2.29, 8.49], [0.69, 6.97, 7.61], [8.68, 1.0, 10.39], [4.97, 4.41, 6.69], [10.09, 2.42, 2.04], [5.28, 10.95, 3.46], [10.05, 6.2, 4.07], [3.71, 10.3, 7.61], [4.98, 8.91, 9.45], [1.69, 1.75, 7.27], [1.18, 3.29, 1.04], [5.02, 7.38, 1.05], [7.58, 2.46, 4.71], [7.32, 7.56, 3.66], [5.65, 0.93, 10.31], [4.46, 6.38, 4.81], [0.34, 2.5, 9.38], [3.51, 4.27, 1.13], [4.32, 10.08, 0.83], [2.25, 8.55, 2.18], [8.64, 3.87, 9.99], [8.06, 10.54, 4.59]]}}, "density": {"method": "The volume that VASP's r²SCAN+rVV10 gave after the learned potential's quench.", "known_error": "It was 4% from the measured density (root mean square) in 45 oxide glasses and dense films.", "g_per_cm3": 6.57}, "thermal_conductivity": {"method": "Calculated by the harmonic theory of Allen and Feldman, in r²SCAN+rVV10 without spin, by our plane-wave PAW DFT code. That relaxed the cell's atoms again at its volume, to 0.003 eV/Å, and found its force constants by perturbation theory, at 500 eV and Γ. They were interpolated to 4×4×4 wavevectors, with the long-ranged forces of the Born charges. A mode's diffusivity sums its couplings to the others by the heat flux, and we gave that sum's delta function a Gaussian's standard deviation of 1 meV, which is four spacings of the lower half of the modes. The modes have Bose–Einstein statistics, and the structure is frozen at every temperature. Anharmonicity, the long free paths of sound waves, any electrons' heat and a film's interfaces are left out.", "known_error": "It usually reads low, and it failed its check on films. For about 55 bulk oxide glasses at room temperature, it gave a median 0.8 of the measured value, and 0.65 to 1.1 for eight in ten. About a quarter of those were measured as diffusivities, which we multiplied by our own heat capacities. For 19 oxide and nitride films the median was 0.8 too, but that range was 0.5 to 1.6, and it predicted the changes between one laboratory's films no better than assuming none. In–Zn and In–Ga–Zn oxides read 0.45 to 0.75, and no oxide of Hf or Zr could be checked. Other temperatures are nearly unchecked, and the cold values can be much lower still, as Si₃N₄'s was at 100 K.", "at_300_k_w_per_m_k": 0.771, "along_x_y_and_z_at_300_k_w_per_m_k": [0.795, 0.739, 0.777], "by_temperature_w_per_m_k": {"100 K": 0.448, "150 K": 0.58, "200 K": 0.669, "250 K": 0.729, "300 K": 0.771, "400 K": 0.82, "500 K": 0.846, "600 K": 0.862}}, "dielectric_response": {"method": "Perturbation theory in r²SCAN+rVV10 by our DFT code, on a shifted 2×2×2 mesh, with the ions' part from the harmonic modes at Γ. One soft mode can dominate that part in a cell.", "known_error": "These weren't themselves checked against measurements. In 356 oxide cells both constants were a median 2% above those of a method in VASP, whose static constant erred by about 25% against measured oxides. That one was 1.6 to 1.8 times too high for five of nine films with much La or Zr, and only 0.4 to 0.6 of the four highest measured constants, those of Nb₂O₅, SrTa₂O₆, LaLuO₃ and a bismuth borate.", "electronic_dielectric_constant": 4.34, "static_dielectric_constant": 18.0, "mean_born_charges_e": {"Ge": 3.62, "In": 3.25, "O": -2.11}}, "notes_on_the_results": {"remarks": ["1 of the 6 melts showed Bragg peaks at first, and ended amorphous only when cooled again, faster."]}, "run_times": ["r²SCAN+rVV10 relaxation, perturbation theory with a field and Allen–Feldman sums in our DFT code (100 atoms): 664 s on 16 vCPUs (AMD EPYC)."]}